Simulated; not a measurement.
{"material": "amorphous SiO₂/largely crystalline HfO₂ with an oxide layer of 50% Dy and 50% Sm", "family": "dipole layers between amorphous silica and largely crystalline hafnia", "design": {"dopant": "Dy", "codopant": "Sm", "share": 50}, "added_cations_1e14_per_cm2": {"Dy": 3.63, "Sm": 3.63}, "method": "Learned potentials made this structure. NEP89 quenched the two films, and PET-MAD relaxed them, and then, with every mass set to 25 u, melted the middle of the stack at 5000 K, held it at 3200 K for 4.5 ps, cooled it to 1400 K in 9 ps and then to 100 K, and relaxed it. r²SCAN in our DFT code at 500 eV (PAW, Γ point, dipole correction) then relaxed it for up to 12 steps, towards 0.12 eV/Å. Atoms tagged 0 stayed where the potentials put them, and those tagged 2 moved as one body. The undoped stacks' and crystalline oxides' values were calculated beforehand in our DFT code, with the same PAW files. A threshold shift is the vacuum step of a blank, which is the same stack with a layer of HfO₂, less this stack's. The learned potential is poor for open 4f shells, so it melted Y in place of Dy, and only the DFT relaxation tells the two apart. There Dy is trivalent, with its 4f electrons held in the core, so their levels are left out of the gap. The learned potential is poor for open 4f shells, so it melted Y in place of Sm, and only the DFT relaxation tells the two apart. There Sm is trivalent, with its 4f electrons held in the core, so their levels are left out of the gap.", "check_against_measurements": "This method missed its check: for six elements, differences between mean shifts were 0.32 V off, where 0.25 was allowed and predicting no change gives 0.44. That supports a large change's direction, and not its size. The other quantities are unchecked. Measured with Dy alone, in other stacks: about −0.25 V from a 1 nm cap, of which an unknown share reached the interface (Van Elshocht et al., Journal of Vacuum Science and Technology B 27, 209, 2009). No measured shift was compared for Sm.", "limits": "There is no silicon channel, gate metal or fixed charge, and the layer was put at the interface by hand. The potentials have no explicit long-range electrostatics. PET-MAD's energies favour large dipoles more than r²SCAN's do, so it probably exaggerates differences between layers. The slab's free faces can set its gap. The melt's height is fixed by an assumed volume for each oxide, which the added thickness mostly repeats.", "note": "This is one small glass. Its step scatters from glass to glass by 0.6 to 1.2 V, depending on the layer, so only the mean of many is a prediction. A state's shares are as our DFT code divides it among the atoms, and another division would give other shares.", "caution": "Some of these results are doubtful; see the notes after them.", "zero_of_the_shifts": "The blank only adds HfO₂ to HfO₂, which should shift nothing, yet its vacuum step lies 0.26 ± 0.05 V from that of the stack with no layer, for an unknown cause. So the zero of these shifts is unsure by about that much, and those from the blank were mostly more negative than the measured ones.", "threshold_shift_of_all_cells_V": {"mean": -0.524, "standard_error": 0.077, "cells": 128, "mean_from_the_stack_with_no_layer": -0.259}, "r2SCAN": {"vacuum_step_hafnia_less_silica_eV": -0.137, "slab_gap_eV": 4.112, "highest_filled_state_shares": {"O": 0.95, "Si": 0.0, "Hf": 0.05, "Sm": 0.0, "Dy": 0.0}, "lowest_empty_state_shares": {"O": 0.68, "Si": 0.22, "Hf": 0.04, "Sm": 0.03, "Dy": 0.03}, "threshold_shift_V": -1.232, "largest_force_left_eV_per_angstrom": 0.108, "dopants": {"Dy": {"effective_coordination_number": 5.85, "oxygen_bond_angstrom": 2.31, "share_of_its_oxygens_on_Si": 0.35, "share_of_its_oxygens_on_Hf": 0.6}, "Sm": {"effective_coordination_number": 5.45, "oxygen_bond_angstrom": 2.321, "share_of_its_oxygens_on_Si": 0.38, "share_of_its_oxygens_on_Hf": 0.71}}, "Si_O_Si_bridges": 43, "oxygens_on_one_Si": 10, "O_O_bonds": 0}, "structure_from_the_learned_potentials": {"cell_angstrom": [10.5, 10.5, 29.0], "elements": "O O Si O O O O Si Si O O Si O O O Si O O Si Si Si O O Si O O O Si O O Si Si O O O O O Si Si O O O Si Si O O Si O O Si O O O O O O O O O Si O Si Si O O O O Si Si O O Si Hf O O O Hf Hf O O O Hf O Hf O Hf Hf O O Hf Hf O O O O Hf O O O O Hf Hf O Hf Hf O O O O O O O O O Hf Hf Hf Hf O O O O O Hf O O Hf O O O O Hf O O O Hf Hf O O O Hf O O O O Sm O O Sm Dy O O Dy O O Sm O O O Dy O Dy Sm O", "tags": "10001011101011000110110111110011001110110101000100010101111001010000100011221212111121222222212221121212211211221112122212211111111212221122122111111111111111111111", "positions_angstrom": [[10.102, 3.222, 9.955], [0.514, 7.755, 7.86], [7.578, 5.099, 5.899], [5.448, 2.96, 7.253], [10.163, 0.776, 10.933], [6.96, 9.418, 5.682], [0.895, 10.094, 12.84], [9.513, 4.622, 10.535], [2.51, 0.623, 9.174], [1.35, 4.02, 5.315], [6.277, 8.888, 12.237], [0.034, 3.964, 6.299], [1.284, 1.64, 8.978], [8.839, 8.256, 11.739], [3.249, 5.728, 5.545], [6.077, 6.374, 8.153], [7.47, 6.648, 5.325], [9.972, 5.941, 9.689], [10.296, 1.637, 9.609], [3.808, 7.034, 6.309], [4.77, 2.962, 10.835], [7.928, 4.435, 10.489], [5.039, 7.69, 5.48], [9.733, 2.922, 16.482], [1.633, 8.175, 11.297], [7.544, 10.334, 10.444], [5.764, 1.756, 10.337], [6.671, 5.3, 11.034], [6.71, 7.757, 7.586], [0.316, 5.029, 7.491], [6.234, 0.34, 9.633], [4.804, 8.849, 11.4], [4.504, 6.445, 7.683], [2.979, 3.756, 7.386], [8.63, 0.071, 12.867], [2.424, 0.239, 10.731], [10.0, 4.867, 12.085], [4.164, 3.02, 8.21], [2.14, 9.646, 11.876], [0.743, 2.327, 16.75], [4.05, 3.232, 5.062], [2.017, 6.36, 9.309], [5.555, 2.891, 5.647], [10.144, 0.707, 12.557], [9.461, 0.794, 8.493], [3.743, 1.508, 8.618], [9.966, 0.881, 6.963], [5.075, 9.739, 10.052], [0.534, 10.145, 6.651], [2.902, 4.169, 5.795], [2.411, 9.718, 8.39], [6.211, 6.207, 9.764], [6.595, 4.036, 5.135], [5.6, 4.164, 11.568], [0.008, 2.388, 6.687], [6.73, 9.988, 15.434], [7.005, 5.941, 12.457], [2.133, 5.693, 11.831], [4.088, 7.448, 10.882], [0.559, 6.25, 8.501], [9.084, 4.483, 5.733], [7.875, 9.5, 11.794], [1.488, 8.949, 7.305], [4.385, 3.857, 9.528], [8.576, 0.774, 6.153], [6.12, 1.372, 5.472], [6.996, 5.216, 7.434], [7.029, 0.372, 6.408], [2.551, 6.835, 10.793], [2.605, 8.134, 6.419], [6.599, 0.377, 8.032], [6.583, 7.89, 5.961], [1.536, 1.987, 18.631], [5.249, 9.406, 18.675], [6.66, 5.509, 23.93], [1.741, 0.261, 22.124], [4.308, 3.624, 19.807], [2.852, 9.008, 22.406], [2.65, 4.143, 14.296], [9.518, 3.76, 21.925], [6.29, 7.048, 18.958], [2.808, 5.955, 15.093], [0.935, 3.744, 19.56], [9.53, 4.059, 19.818], [4.217, 2.011, 23.894], [1.876, 5.495, 18.642], [0.265, 0.258, 23.511], [4.271, 0.262, 21.93], [9.466, 2.011, 23.885], [2.855, 2.011, 22.415], [8.102, 5.508, 22.402], [9.464, 5.514, 23.881], [6.661, 9.004, 23.93], [2.902, 1.985, 20.301], [1.408, 2.009, 23.938], [5.516, 0.256, 23.515], [4.268, 3.758, 21.931], [3.216, 9.082, 20.287], [9.832, 4.286, 15.59], [6.987, 3.757, 22.123], [4.408, 7.548, 19.651], [5.515, 7.256, 23.508], [0.336, 0.526, 19.143], [5.516, 3.757, 23.516], [8.103, 2.008, 22.408], [8.13, 5.38, 20.327], [5.766, 4.297, 18.635], [1.738, 3.759, 22.124], [8.9, 6.731, 14.336], [3.279, 6.96, 18.213], [9.515, 7.258, 21.919], [6.988, 0.258, 22.12], [3.311, 5.493, 20.268], [10.346, 6.037, 18.947], [4.133, 0.318, 19.605], [0.263, 3.759, 23.513], [6.821, 9.194, 17.274], [2.852, 5.511, 22.408], [1.407, 5.512, 23.932], [9.519, 0.263, 21.923], [8.345, 8.88, 20.235], [4.266, 7.256, 21.924], [6.66, 2.005, 23.934], [6.613, 1.489, 15.042], [2.999, 3.704, 18.238], [8.45, 2.142, 20.254], [9.05, 0.21, 19.77], [5.98, 7.556, 16.338], [9.182, 3.246, 18.016], [5.732, 1.989, 16.754], [8.071, 5.727, 17.507], [0.263, 7.258, 23.505], [5.433, 1.873, 19.755], [1.734, 7.259, 22.113], [4.218, 9.007, 23.88], [8.102, 9.008, 22.4], [6.106, 5.678, 17.064], [7.74, 0.313, 18.266], [6.986, 7.258, 22.113], [1.409, 9.006, 23.93], [8.361, 7.045, 19.168], [9.467, 9.01, 23.876], [4.216, 5.512, 23.886], [4.731, 2.116, 14.478], [7.044, 2.897, 13.643], [3.648, 2.66, 16.26], [1.18, 6.966, 14.495], [8.463, 2.077, 15.903], [7.055, 2.416, 18.337], [5.168, 4.23, 13.858], [3.14, 0.98, 17.927], [1.526, 5.636, 16.724], [10.41, 7.117, 12.745], [4.392, 4.766, 16.13], [6.766, 5.218, 15.137], [8.48, 4.422, 13.873], [3.486, 2.694, 11.731], [4.447, 6.498, 14.034], [8.611, 8.248, 17.501], [9.92, 6.426, 16.273], [3.665, 9.429, 12.444], [6.541, 7.341, 14.203], [1.662, 3.601, 12.495], [0.03, 2.14, 13.142]]}, "structure_after_r2SCAN": {"cell_angstrom": [10.5, 10.5, 29.0], "elements": "O O Si O O O O Si Si O O Si O O O Si O O Si Si Si O O Si O O O Si O O Si Si O O O O O Si Si O O O Si Si O O Si O O Si O O O O O O O O O Si O Si Si O O O O Si Si O O Si Hf O O O Hf Hf O O O Hf O Hf O Hf Hf O O Hf Hf O O O O Hf O O O O Hf Hf O Hf Hf O O O O O O O O O Hf Hf Hf Hf O O O O O Hf O O Hf O O O O Hf O O O Hf Hf O O O Hf O O O O Sm O O Sm Dy O O Dy O O Sm O O O Dy O Dy Sm O", "tags": "10001011101011000110110111110011001110110101000100010101111001010000100011221212111121222222212221121212211211221112122212211111111212221122122111111111111111111111", "positions_angstrom": [[10.148, 3.22, 9.876], [0.514, 7.755, 7.86], [7.578, 5.099, 5.899], [5.448, 2.96, 7.253], [10.175, 0.799, 10.944], [6.96, 9.418, 5.682], [0.925, 10.105, 12.838], [9.55, 4.596, 10.493], [2.528, 0.613, 9.184], [1.35, 4.02, 5.315], [6.313, 8.852, 12.242], [0.034, 3.964, 6.299], [1.294, 1.611, 8.97], [8.894, 8.208, 11.886], [3.249, 5.728, 5.545], [6.077, 6.374, 8.153], [7.47, 6.648, 5.325], [9.986, 5.95, 9.687], [10.311, 1.629, 9.601], [3.808, 7.034, 6.309], [4.9, 2.917, 10.804], [7.972, 4.393, 10.386], [5.039, 7.69, 5.48], [10.204, 2.669, 16.422], [1.658, 8.158, 11.285], [7.61, 10.214, 10.424], [5.919, 1.748, 10.282], [6.756, 5.265, 11.009], [6.71, 7.757, 7.586], [0.316, 5.029, 7.491], [6.308, 0.293, 9.642], [4.84, 8.835, 11.42], [4.504, 6.445, 7.683], [2.979, 3.756, 7.386], [8.629, 0.067, 12.864], [2.428, 0.219, 10.734], [10.092, 4.799, 12.016], [4.164, 3.02, 8.21], [2.16, 9.621, 11.875], [1.215, 2.029, 16.635], [4.05, 3.232, 5.062], [2.036, 6.373, 9.272], [5.555, 2.891, 5.647], [10.152, 0.69, 12.564], [9.461, 0.794, 8.493], [3.743, 1.508, 8.618], [9.966, 0.881, 6.963], [5.108, 9.751, 10.084], [0.534, 10.145, 6.651], [2.902, 4.169, 5.795], [2.411, 9.718, 8.39], [6.234, 6.184, 9.758], [6.595, 4.036, 5.135], [5.7, 4.119, 11.559], [0.008, 2.388, 6.687], [7.114, 9.72, 15.393], [7.18, 5.892, 12.396], [2.199, 5.671, 11.765], [4.119, 7.456, 10.849], [0.559, 6.25, 8.501], [9.084, 4.483, 5.733], [7.907, 9.433, 11.82], [1.488, 8.949, 7.305], [4.446, 3.836, 9.528], [8.576, 0.774, 6.153], [6.12, 1.372, 5.472], [6.996, 5.216, 7.434], [7.029, 0.372, 6.408], [2.589, 6.839, 10.754], [2.605, 8.134, 6.419], [6.599, 0.377, 8.032], [6.583, 7.89, 5.961], [1.92, 1.707, 18.613], [5.682, 9.152, 18.648], [7.098, 5.219, 23.899], [2.179, -0.029, 22.093], [4.673, 3.344, 19.774], [3.29, 8.718, 22.375], [2.967, 3.976, 14.231], [9.956, 3.469, 21.895], [6.7, 6.787, 18.949], [3.108, 5.784, 15.067], [1.365, 3.482, 19.564], [9.961, 3.753, 19.806], [4.656, 1.721, 23.864], [2.286, 5.23, 18.614], [0.704, -0.033, 23.48], [4.709, -0.029, 21.899], [9.905, 1.72, 23.855], [3.293, 1.72, 22.384], [8.54, 5.218, 22.371], [9.903, 5.223, 23.851], [7.1, 8.714, 23.9], [3.285, 1.692, 20.259], [1.847, 1.719, 23.907], [5.955, -0.035, 23.484], [4.707, 3.468, 21.9], [3.633, 8.792, 20.245], [10.342, 4.083, 15.625], [7.426, 3.466, 22.092], [4.833, 7.26, 19.644], [5.954, 6.966, 23.478], [0.728, 0.239, 19.093], [5.954, 3.467, 23.485], [8.542, 1.718, 22.377], [8.541, 5.062, 20.289], [6.07, 4.088, 18.603], [2.177, 3.469, 22.094], [9.152, 6.53, 14.382], [3.803, 6.617, 18.161], [9.954, 6.967, 21.888], [7.426, -0.033, 22.09], [3.697, 5.226, 20.243], [10.728, 5.75, 18.895], [4.538, 0.035, 19.566], [0.702, 3.468, 23.483], [7.239, 8.946, 17.249], [3.29, 5.22, 22.378], [1.846, 5.221, 23.901], [9.958, -0.028, 21.892], [8.765, 8.592, 20.188], [4.704, 6.966, 21.894], [7.099, 1.715, 23.904], [6.894, 1.221, 14.903], [3.36, 3.444, 18.2], [8.878, 1.865, 20.219], [9.448, -0.065, 19.735], [6.338, 7.334, 16.343], [9.732, 2.89, 17.987], [6.102, 1.771, 16.605], [8.39, 5.378, 17.476], [0.701, 6.968, 23.475], [5.815, 1.618, 19.672], [2.173, 6.969, 22.083], [4.656, 8.716, 23.85], [8.54, 8.717, 22.37], [6.402, 5.456, 17.036], [8.178, 0.057, 18.197], [7.424, 6.968, 22.082], [1.848, 8.715, 23.9], [8.746, 6.741, 19.16], [9.906, 8.719, 23.845], [4.655, 5.221, 23.855], [5.023, 1.785, 14.34], [7.249, 2.686, 13.55], [3.855, 2.358, 16.135], [1.437, 6.709, 14.414], [8.864, 1.978, 15.753], [7.471, 2.252, 18.221], [5.461, 4.049, 13.872], [3.509, 0.682, 17.91], [1.903, 5.526, 16.722], [10.528, 6.972, 12.771], [4.69, 4.526, 16.062], [7.043, 5.009, 15.099], [8.839, 4.073, 13.95], [3.636, 2.545, 11.674], [4.744, 6.348, 14.039], [9.0, 7.922, 17.459], [10.255, 6.22, 16.302], [3.681, 9.404, 12.449], [6.864, 7.173, 14.201], [1.818, 3.531, 12.453], [0.003, 2.126, 13.172]]}, "notes_on_the_results": {"known_limit": "Where our DFT code holds a lanthanide's 4f shell in the core, it uses pslibrary's PAW files with an added f projector. That projector was set by agreement with VASP, so a repeat in VASP isn't wholly independent. "}, "run_times": ["melt and quench of 2 cells with the learned potential PET-MAD, 64 runs (164 atoms): 3,714 to 6,602 s each on 4 vCPUs (AMD EPYC).", "r²SCAN relaxation in our DFT code, 128 runs (164 atoms): 125 to 1,239 s each on 16 vCPUs (AMD EPYC, Intel Xeon).", "HSE06 single point in our DFT code, 4 runs (164 atoms): 522 to 854 s each on 16 vCPUs (AMD EPYC, Intel Xeon)."]}